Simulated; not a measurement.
{"formula": "Bi3IrO7", "space_group": "Cmcm", "property": "surface energy and work function", "of": {"face": "(1 1 0)", "termination": "half a plane of Bi, with Bi at 0.18 Å beneath it as cut"}, "method": {"name": "r²SCAN on a slab", "program": "dft", "known_error": "In our r²SCAN tests on four faces of Fe and Ni, work functions were 0.25 to 1.0 eV too low, and Fe's mean surface energy matched measurement; other magnets' are untested."}, "notes": ["The slab was started in the crystal's magnetic order, and no other was tried at the face.", "The surface stress is rough: in our test on one face of a metal, it went from 0.8 to 1.9 N/m with the mesh and the thickness.", "The cut leaves half of one plane on each side, and a face that ends in a whole plane can have very different values.", "The cut breaks 28.4 Bi–O (2.30 to 2.72 Å) bonds per nm², for the two new faces together.", "The slab is bare and stoichiometric. A learned potential (PET-OMat) chose its cut and starting positions, from which r²SCAN relaxed it. A reconstruction may have been missed, and no other thickness was tried.", "The values leave out spin–orbit coupling.", "The remaining notes are on the crystal's structure and ground state.", "Without a U, r²SCAN can turn an insulating oxide or halide with moments into a metal.", "r²SCAN can give a metal moments that are too large, or that the real one lacks, and can choose the wrong order."], "caution": "The crystal's structure or ground state is in some doubt; see the notes after the results.", "values": {"surface_energy_J_per_m2": 0.63, "work_function_eV": 4.1, "tensile_surface_stress_averaged_over_directions_N_per_m": 0.4, "outer_atoms_move_out_from_slab_middle_A": {"Bi": -0.36}}, "structure": {"cell": {"a": 7.701, "b": 10.678, "c": 7.5}, "sites": [["Bi", "4a", 0, 0, 0], ["Bi", "8g", 0.2352, 0.2634, 0.25], ["Ir", "4b", 0, 0.5, 0], ["O", "4c", 0, 0.137, 0.25], ["O", "4c", 0, 0.4407, 0.25], ["O", "4c", 0, 0.8629, 0.25], ["O", "16h", 0.1918, 0.3781, 0.5308]], "relaxed_in": "r²SCAN", "starting_structure": "a calculated one from the Alexandria database", "slab": {"atoms": 88, "thickness_A": 12.5, "surface_cell": {"a": 7.5, "b": 13.17, "gamma": 90.0}}}, "ground_state": {"method": "r²SCAN", "program": "dft", "energy_above_hull_meV_per_atom": 32, "magnetic_order": "ferromagnetic", "kind_of_order_is_decided_in_this_method": false}, "notes_on_the_results": {"notes": ["Another cut of this face gives 0.65 J/m², as the mean of its two sides.", "The remaining notes are on the crystal's structure and ground state.", "The crystal lies 32 meV per atom above another structure of this formula, one built by analogy with a form of Bi₃SbO₇, in space group P-1.", "The magnetic order is undecided, since the lowest states are too close to rank with confidence.", "Spin–orbit coupling takes the ground state's largest spin moment from 0.29 to 0.20 μB."]}, "run_times": {"this_property": ["The learned potential PET-OMat, first guess at the structure, which DFT may not use (22 atoms): 9 s on 4 vCPUs (AMD EPYC).", "The learned potential PET-OMat, screening and relaxations of candidate slabs, 4 runs: from 3.5 min (at most 148 atoms, 1 face) to 9.0 min (at most 96 atoms, 13 faces) on 16 vCPUs, summing to 26 min.", "r²SCAN relaxation in a fixed cell (88 atoms, 15 k-points, spin-polarised, cell with vacuum, 7 steps): 3.9 min on 16 vCPUs (AMD EPYC).", "r²SCAN single point (88 atoms, 40 k-points, spin-polarised, cell with vacuum): 10 s on one H100 GPU.", "r²SCAN single point, 3 runs (22 atoms, spin-polarised): from 51 s (9×9×9 k-mesh) to 2.0 min (880 k-points) on 16 vCPUs (AMD EPYC), summing to 4.5 min.", "r²SCAN relaxation in a fixed cell, 3 runs (spin-polarised, cell with vacuum): from 1.7 min (44 atoms, 36 k-points, 7 steps) to 6.6 min (44 atoms, 30 k-points, 6 steps) on 16 vCPUs, summing to 13 min.", "r²SCAN single point, 4 runs (spin-polarised): from 2.3 min (44 atoms, 81 k-points, cell with vacuum) to 4.6 min (44 atoms, 440 k-points) on 16 vCPUs, summing to 14 min.", "Together these used 16 vCPU-hours and 10 s of an H100.", "These runs were for 4 cuts of its faces together."]}}